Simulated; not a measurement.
{"formula": "CoMnWO6", "space_group": "P-31c", "property": "Bader charges", "method": {"name": "r²SCAN+U (U = 2.3 eV on Co, 1.7 eV on Mn and 3 eV on W), with Bader's analysis of the density", "program": "our DFT code", "known_error": "In our tests on over 100 crystals, our DFT code's and VASP's mean charges of an element differed by 0.01 e in the median, and by about 0.3 e at most, in perchlorates, where our DFT code's match a calculation with all the electrons."}, "notes": ["A Bader charge is not an oxidation state: in a salt it's usually smaller, and in an alloy it also counts how the atoms share the space.", "Our own script averages the atoms' charges, and gives any maximum of the density on a bond between two like atoms of a non-metal or metalloid to those atoms.", "The values leave out spin–orbit coupling.", "The remaining notes are on the crystal's structure and ground state.", "In our tests on oxides, the gap in r²SCAN with a U missed measured ones by 0.5 eV on average, and was about as often too wide as too narrow.", "r²SCAN+U can choose the wrong magnetic order, or give one to a crystal that really has none."], "structure": {"cell": {"a": 4.955, "c": 8.915}, "sites": [["Co", "2b", 0, 0, 0], ["Mn", "2c", "1/3", "2/3", 0.25], ["W", "2d", "2/3", "1/3", 0.25], ["O", "12i", 0.0028, 0.3563, 0.1338]], "relaxed_in": "r²SCAN+U (U = 2.3 eV on Co, 1.7 eV on Mn and 3 eV on W)", "starting_structure": "a calculated one from the Alexandria database"}, "values": {"mean_charges_e": {"Co": 1.52, "Mn": 2.0, "W": 3.2, "O": -1.12}, "mean_basin_volumes_Å3": {"Co": 9.4, "Mn": 6.6, "W": 8.5, "O": 11.7}}, "ground_state": {"method": "r²SCAN+U", "program": "our DFT code", "energy_above_hull_meV_per_atom": 59, "magnetic_order": "ferrimagnetic"}, "run_times": {"this_property": ["Our DFT code, r²SCAN+U single point with Bader charges (18 atoms, 320 k-points, spin-polarised): 26 s on 16 vCPUs (AMD EPYC)."]}}